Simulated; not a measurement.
{"formula": "Sc4Zn", "space_group": "I4/mmm", "property": "Bader charges", "method": {"name": "r²SCAN, with Bader's analysis of the density", "program": "our DFT code", "known_error": "In our tests on over 100 crystals, our DFT code's and VASP's mean charges of an element differed by 0.01 e in the median, and by about 0.3 e at most, in perchlorates, where our DFT code's match a calculation with all the electrons."}, "notes": ["A Bader charge is not an oxidation state: in a salt it's usually smaller, and in an alloy it also counts how the atoms share the space.", "Our own script averages the atoms' charges, and gives any maximum of the density on a bond between two like atoms of a non-metal or metalloid to those atoms.", "Electrons between the atoms, as in an electride, count as an atom's unless the density has a maximum there.", "The remaining notes are on the crystal's structure and ground state.", "r²SCAN can give a metal moments that are too large, or that the real one lacks, and can choose the wrong order."], "caution": "Some of these results are doubtful; see the notes after them.", "values": {"mean_charges_e": {"Sc": null, "Zn": -1.71}, "mean_basin_volumes_Å3": {"Sc": 19.7, "Zn": 27.5}, "electrons_outside_the_atoms_per_formula_unit": null}, "structure": {"cell": {"a": 3.308, "c": 20.713}, "sites": [["Sc", "4e", 0, 0, 0.193], ["Sc", "4e", 0, 0, 0.4177], ["Zn", "2a", 0, 0, 0]], "relaxed_in": "r²SCAN", "starting_structure": "a calculated one from the Alexandria database"}, "ground_state": {"method": "r²SCAN", "program": "our DFT code", "energy_above_hull_meV_per_atom": 56, "magnetic_order": "ferromagnetic", "kind_of_order_is_decided_in_this_method": false}, "notes_on_the_results": {"notes": ["The density has maxima away from the nuclei, whose 0.83 electrons per formula unit belong to no atom.", "Some are so faint that a small change of the density could remove them. Sc has +0.64 e with them and about +0.43 without, so its charge is not settled.", "The basins leave out 6% of the cell, where the density is under 0.001 electrons per bohr³ or belongs to no atom.", "The remaining notes are on the crystal's structure and ground state.", "The magnetic order is undecided, since the lowest states are too close to rank with confidence."]}, "run_times": {"this_property": ["Our DFT code, r²SCAN single point with Bader charges (5 atoms, 1,600 k-points, spin-polarised): 80 s on 4 vCPUs (AMD EPYC)."]}}